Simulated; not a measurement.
{"formula": "Mg2HgCdS4", "space_group": "I-42m", "property": "Bader charges", "method": {"name": "r²SCAN, with Bader's analysis of the density", "program": "our DFT code", "known_error": "In our tests on over 100 crystals, our DFT code's and VASP's mean charges of an element differed by 0.01 e in the median, and by about 0.3 e at most, in perchlorates, where our DFT code's match a calculation with all the electrons."}, "notes": ["A Bader charge is not an oxidation state: in a salt it's usually smaller, and in an alloy it also counts how the atoms share the space.", "Our own script averages the atoms' charges, and gives any maximum of the density on a bond between two like atoms of a non-metal or metalloid to those atoms.", "The values leave out spin–orbit coupling.", "The remaining notes are on the crystal's structure and ground state.", "The gap in r²SCAN is typically 20 to 30% too narrow, by our tests."], "values": {"mean_charges_e": {"Mg": 1.68, "Hg": 0.59, "Cd": 0.94, "S": -1.22}, "mean_basin_volumes_Å3": {"Mg": 6.4, "Hg": 25.3, "Cd": 20.5, "S": 33.6}}, "structure": {"cell": {"a": 5.798, "c": 11.477}, "sites": [["Mg", "4d", 0, 0.5, 0.25], ["Hg", "2a", 0, 0, 0], ["Cd", "2b", 0, 0, 0.5], ["S", "8i", 0.2479, 0.2479, 0.3674]], "relaxed_in": "r²SCAN", "starting_structure": "a calculated one from the Alexandria database"}, "ground_state": {"method": "r²SCAN", "program": "our DFT code", "energy_above_hull_meV_per_atom": 27, "magnetic_order": "none"}, "run_times": {"this_property": ["Our DFT code, r²SCAN single point with Bader charges (8 atoms, 200 k-points): 9 s on 4 vCPUs (AMD EPYC)."]}}